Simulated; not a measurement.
{"material": "ZrGa on 6H-SiC(0001)", "family": "contacts to silicon carbide", "design": {"semiconductor": "6H-SiC", "face": "(0001)", "contact": "ZrGa"}, "name": "ZrGa on 6H-SiC(0001)", "semiconductor": "6H-SiC", "semiconductor_face": "(0001)", "contact": "ZrGa", "contact_structure": "relaxed from COD 1522708", "contact_space_group": "I4_1/amd", "spin": "none, so any magnetic order is left out", "terminating_element": null, "segregated_element": null, "method": "Periodic cells of alternating semiconductor and contact, each with two interfaces and its own orientation of the contact, which takes the strain. The learned potential PET-MAD chose each cell's endings and arrangement. Our DFT code then relaxed all but the semiconductor's middle in r²SCAN (PAW, 480 eV). A barrier joins r²SCAN's Fermi level to the bulk's HSE06 band edges through the electrostatic potential in that middle, with spin–orbit coupling in the valence edge. It is the named face's, and the interface energy is the mean of that face's and the opposite one's. The interface energy is against the bulk semiconductor and the strained contact, whose strain energy is the learned potential's, at the chemical potentials given, which are in the middle of any range that is left free, and against the pure element for any added atoms. That with no reservoir has each cell at the potentials that favour it least, of those that the two crystals allow. A relaxation has settled once its forces are under 0.12 eV/Å and the next step promises under 0.03 eV, or once they are under 0.35 eV/Å and two steps have gained under 0.03 eV.", "check_against_measurements": {"summary": "This method failed its comparison with measurements on such contacts. Against 8 published barriers of cleanly laid or reacted contacts on bare 6H-SiC, it was 0.39 eV off (root mean square), and 0.18 eV too high on average. Seven more, on oxygen-covered 3C-SiC, were 0.71 eV too low. Over all 15, the difference between two contacts was 0.51 eV off, which is worse than the 0.41 eV of predicting none, and had the right sign in only 12 of 23 pairs that differ by 0.2 eV or more. Most compounds, and interface energies, are unchecked. The calculated gaps are 0.11 to 0.14 eV under the measured ones in Hara's thesis (Kyoto University). So these values are this method's, and aren't known to be a real contact's.", "properties": {}}, "notes": ["on this polar face the barrier is rough, as the potential's slope in the semiconductor's middle is followed in a straight line to the face", "every interface is clean and at 0 K; the search lets the outer 3 to 4 Å of each crystal mix, which for a reactive metal can take up most or all of the contact, as that may be only 11 Å thick", "the search is short and can miss the lowest arrangement, and the barriers have no image lowering or band bending", "the k-mesh is shifted to leave out the zone's centre, so states at a band's very edge aren't sampled; a negative barrier means that the Fermi level lies in the band, and its size is rough", "VASP supplied the band edges' small steps from the k-mesh to the true extrema, and the spin–orbit shift", "the search could add or remove outer atoms, so the element that meets the contact needn't be the one that usually ends this face"], "electron_barrier_eV": 0.72, "hole_barrier_eV": 2.19, "hse06_band_gap_eV": 2.91, "interface_energy_J_per_m2": 1.78, "interface_energy_with_no_reservoir_J_per_m2": 2.13, "values_are": "means over the cells", "cells_without_a_result": 0, "barrier_standard_error_eV": 0.19, "barrier_standard_error_is": "from the 0.27 eV by which such a contact's cells usually scatter", "chemical_potentials_against_the_elements_eV": {"Si": -0.36, "C": -0.36, "Zr": -0.73, "Ga": -0.73}, "cells": [{"contact_face": "(001)", "contact_strains_percent": [1.1, -2.7], "area_angstrom2": 73.8, "formula": "C81Ga40Si81Zr40", "electron_barrier_eV": 0.72, "hole_barrier_eV": 2.19, "interface_energy_J_per_m2": 1.86, "rough_electron_barrier_at_the_opposite_face_eV": 1.63, "k_mesh": [6, 2, 1], "largest_force_eV_per_angstrom": 0.046, "relaxation_settled": true, "thickest_mixed_layer_angstrom": 0.0, "contact_atoms": 80, "contact_atoms_over_3.6_angstrom_from_the_semiconductors": 60, "structure_from_the_learned_potential": {"lattice_angstrom": [[0.0, 5.329, 0.0], [-13.845, -2.664, 0.0], [1.312, 0.462, 43.374]], "species": ["Zr", "Zr", "Zr", "Zr", "Zr", "Ga", "Ga", "Ga", "Ga", "Ga", "Ga", "Ga", "Ga", "Ga", "Ga", "Zr", "Zr", "Zr", "Zr", "Zr", "C", "C", "C", "C", "C", "C", "C", "C", "C", "Si", "Si", "Si", "Si", "Si", "Si", "Si", "Si", "Si", "C", "C", "C", "C", "C", "C", "C", "C", "C", "Si", "Si", "Si", "Si", "Si", "Si", "Si", "Si", "Si", "C", "C", "C", "C", "C", "C", "C", "C", "C", "Si", "Si", "Si", "Si", "Si", "Si", "Si", "Si", "Si", "C", "C", "C", "C", "C", "C", "C", "C", "C", "Si", "Si", "Si", "Si", "Si", "Si", "Si", "Si", "Si", "C", "C", "C", "C", "C", "C", "C", "C", "C", "Si", "Si", "Si", "Si", "Si", "Si", "Si", "Si", "Si", "C", "C", "C", "C", "C", "C", "C", "C", "C", "Si", "Si", "Si", "Si", "Si", "Si", "Si", "Si", "Si", "C", "C", "C", "C", "C", "C", "C", "C", "C", "Si", "Si", "Si", "Si", "Si", "Si", "Si", "Si", "Si", "C", "C", "C", "C", "C", "C", "C", "C", "C", "Si", "Si", "Si", "Si", "Si", "Si", "Si", "Si", "Si", "C", "C", "C", "C", "C", "C", "C", "C", "C", "Si", "Si", "Si", "Si", "Si", "Si", "Si", "Si", "Si", "Zr", "Zr", "Zr", "Zr", "Zr", "Ga", "Ga", "Ga", "Ga", "Ga", "Ga", "Ga", "Ga", "Ga", "Ga", "Zr", "Zr", "Zr", "Zr", "Zr", "Zr", "Zr", "Zr", "Zr", "Zr", "Ga", "Ga", "Ga", "Ga", "Ga", "Ga", "Ga", "Ga", "Ga", "Ga", "Zr", "Zr", "Zr", "Zr", "Zr", "Zr", "Zr", "Zr", "Zr", "Zr", "Ga", "Ga", "Ga", "Ga", "Ga", "Ga", "Ga", "Ga", "Ga", "Ga", "Zr", "Zr", "Zr", "Zr", "Zr"], "cartesian_positions_angstrom": [[-13.593, 1.055, -15.44], [-10.82, -1.608, -15.426], [-8.05, 1.101, -15.422], [-5.289, 3.733, -15.421], [-2.505, 1.103, -15.421], [-13.58, -1.604, -14.793], [-2.508, 3.766, -14.76], [-5.28, 1.067, -14.747], [-8.055, -1.563, -14.738], [-10.828, 1.045, -14.728], [-1.1, -0.19, -13.19], [-3.942, 2.443, -13.182], [-9.503, 2.506, -13.153], [-6.635, -0.278, -13.153], [-12.21, -0.413, -13.127], [-12.25, 2.192, -12.3], [-6.792, 2.384, -12.291], [-3.732, -0.196, -12.23], [-1.268, 2.545, -12.178], [-9.357, -0.088, -12.141], [-3.041, 3.597, -10.456], [-7.714, 0.918, -10.452], [-10.778, 0.89, -10.447], [-13.826, 0.879, -10.432], [-1.579, 0.964, -10.428], [-9.211, -1.692, -10.418], [-4.633, 0.833, -10.371], [-6.145, 3.474, -10.354], [-12.311, -1.877, -10.34], [-9.24, 1.847, -9.832], [-1.517, 4.505, -9.826], [-3.117, 1.811, -9.804], [-7.647, -0.875, -9.8], [-10.815, -0.914, -9.794], [-13.808, -0.927, -9.785], [-4.641, 4.373, -9.737], [-6.141, 1.706, -9.714], [-12.307, 1.704, -9.681], [-9.236, 1.791, -7.902], [-1.532, 4.455, -7.899], [-7.687, -0.878, -7.88], [-3.088, 1.79, -7.883], [-10.77, -0.888, -7.877], [-13.848, -0.89, -7.873], [-4.61, 4.428, -7.847], [-6.16, 1.758, -7.834], [-12.307, 1.755, -7.817], [-9.231, 0.012, -7.266], [-1.543, 2.675, -7.265], [-3.07, 0.008, -7.257], [-7.701, 2.67, -7.251], [-10.761, 2.666, -7.24], [-0.008, 0.0, -7.237], [-4.616, 2.656, -7.224], [-6.155, -0.014, -7.222], [-12.308, -0.02, -7.224], [-12.308, -0.008, -5.335], [-9.232, 0.004, -5.357], [-10.767, 2.666, -5.342], [-6.154, -0.005, -5.333], [-7.696, 2.666, -5.349], [-3.075, 0.002, -5.352], [-4.616, 2.661, -5.334], [-0.003, 0.0, -5.341], [-1.54, 2.668, -5.356], [-0.005, 1.776, -4.721], [-10.765, -0.888, -4.721], [-12.307, 1.775, -4.723], [-7.697, -0.888, -4.723], [-9.23, 1.775, -4.724], [-4.612, 4.44, -4.72], [-6.157, 1.776, -4.72], [-1.54, 4.44, -4.724], [-3.074, 1.776, -4.724], [0.0, 1.776, -2.831], [-10.768, -0.888, -2.831], [-12.307, 1.776, -2.831], [-7.692, -0.888, -2.831], [-9.23, 1.776, -2.831], [-4.615, 4.441, -2.831], [-6.153, 1.776, -2.831], [-1.538, 4.441, -2.831], [-3.077, 1.776, -2.831], [-1.538, 0.888, -2.204], [-12.307, -1.776, -2.204], [0.0, 3.553, -2.204], [-9.23, -1.776, -2.204], [-10.768, 0.888, -2.204], [-6.153, 3.553, -2.204], [-7.692, 0.888, -2.204], [-3.077, 3.553, -2.204], [-4.615, 0.888, -2.204], [-1.538, 0.888, -0.317], [-12.307, -1.776, -0.317], [0.0, 3.553, -0.317], [-9.23, -1.776, -0.317], [-10.768, 0.888, -0.317], [-6.153, 3.553, -0.317], [-7.692, 0.888, -0.317], [-3.077, 3.553, -0.317], [-4.615, 0.888, -0.317], [-12.307, 0.0, 0.314], [-9.23, 0.0, 0.314], [-10.768, 2.664, 0.314], [-6.153, 0.0, 0.314], [-7.692, 2.664, 0.314], [-3.077, 0.0, 0.314], [-4.615, 2.664, 0.314], [0.0, 0.0, 0.314], [-1.538, 2.664, 0.314], [-12.307, 0.0, 2.206], [-9.23, 0.0, 2.206], [-10.768, 2.664, 2.206], [-6.153, 0.0, 2.206], [-7.692, 2.664, 2.206], [-3.077, 0.0, 2.206], [-4.615, 2.664, 2.206], [0.0, 0.0, 2.206], [-1.538, 2.664, 2.206], [-1.538, 0.888, 2.831], [-12.307, -1.776, 2.831], [0.0, 3.553, 2.831], [-9.23, -1.776, 2.831], [-10.768, 0.888, 2.831], [-6.153, 3.553, 2.831], [-7.692, 0.888, 2.831], [-3.077, 3.553, 2.831], [-4.615, 0.888, 2.831], [-1.533, 0.886, 4.73], [-12.312, -1.776, 4.732], [0.001, 3.544, 4.727], [-9.227, -1.772, 4.724], [-10.772, 0.896, 4.722], [-6.154, 3.548, 4.72], [-7.692, 0.881, 4.72], [-3.071, 3.56, 4.721], [-4.617, 0.896, 4.721], [-0.003, 1.774, 5.372], [-10.772, -0.88, 5.338], [-12.316, 1.775, 5.352], [-7.684, -0.894, 5.353], [-9.225, 1.779, 5.337], [-4.619, 4.446, 5.33], [-6.164, 1.771, 5.348], [-1.526, 4.436, 5.354], [-3.071, 1.784, 5.336], [-4.619, 4.45, 7.211], [-3.073, 1.789, 7.22], [-10.771, -0.874, 7.222], [-9.222, 1.781, 7.224], [-12.322, 1.778, 7.251], [-6.178, 1.766, 7.247], [-1.519, 4.435, 7.256], [-7.672, -0.898, 7.261], [-0.007, 1.779, 7.306], [-10.769, 2.668, 7.809], [-3.069, 0.002, 7.804], [-4.632, 2.666, 7.805], [-9.218, 0.002, 7.833], [-12.296, 0.008, 7.896], [-6.135, -0.001, 7.893], [-7.706, 2.662, 7.904], [-1.561, 2.671, 7.916], [-13.843, 2.666, 7.922], [-10.774, 2.652, 9.661], [-3.058, -0.012, 9.655], [-4.663, 2.652, 9.658], [-9.202, -0.01, 9.707], [-12.283, 0.007, 9.838], [-6.111, -0.008, 9.847], [-7.733, 2.657, 9.866], [-1.593, 2.675, 9.882], [-13.841, -2.654, 9.878], [-10.7, -0.967, 10.332], [-3.213, 1.69, 10.338], [-4.506, 4.364, 10.349], [-9.333, 1.72, 10.39], [-6.148, 1.809, 10.407], [-12.24, 1.798, 10.418], [-7.686, -0.844, 10.427], [-1.584, 4.493, 10.434], [-0.01, 1.833, 10.467], [-8.02, 2.753, 12.519], [-5.476, 0.187, 12.525], [-2.45, 2.897, 12.538], [-11.028, 0.371, 12.587], [-13.699, -2.558, 12.564], [-10.864, 3.039, 13.033], [-5.295, 2.868, 13.092], [-2.619, 0.232, 13.108], [-8.207, 0.106, 13.099], [-13.677, 0.124, 13.194], [-9.522, 1.58, 14.79], [-3.978, 1.552, 14.79], [-6.76, -1.194, 14.79], [-12.279, -1.155, 14.831], [-1.231, 4.179, 14.839], [-6.749, 1.472, 15.415], [-3.991, 4.219, 15.429], [-9.516, -1.098, 15.435], [-12.283, 1.525, 15.447], [-1.209, 1.503, 15.458], [-1.212, 4.19, 17.618], [-12.285, -1.13, 17.618], [-6.747, -1.138, 17.595], [-3.982, 1.532, 17.598], [-9.519, 1.533, 17.594], [-1.212, 1.529, 18.305], [-12.285, 1.534, 18.298], [-6.748, 1.529, 18.283], [-3.982, 4.198, 18.29], [-9.516, -1.13, 18.293], [-13.669, 0.201, 19.94], [-10.899, 2.865, 19.934], [-5.365, 2.864, 19.929], [-2.599, 0.2, 19.936], [-8.13, 0.201, 19.929], [-2.598, 2.865, 20.641], [-13.671, -2.464, 20.642], [-8.131, 2.864, 20.638], [-5.366, 0.2, 20.639], [-10.898, 0.2, 20.64], [-13.672, 0.201, 22.769], [-10.9, 2.867, 22.767], [-5.366, 2.867, 22.767], [-2.599, 0.202, 22.769], [-8.132, 0.201, 22.767], [-2.596, 2.868, 23.473], [-13.672, -2.463, 23.47], [-8.131, 2.866, 23.474], [-5.365, 0.203, 23.475], [-10.897, 0.203, 23.47], [-1.212, 1.535, 25.11], [-12.285, 1.531, 25.102], [-6.75, 1.535, 25.114], [-3.98, 4.199, 25.112], [-9.514, -1.132, 25.109], [-1.209, 4.203, 25.809], [-12.284, -1.134, 25.794], [-6.746, -1.127, 25.82], [-3.983, 1.535, 25.816], [-9.518, 1.532, 25.825]]}, "structure_relaxed_in_r2scan": {"lattice_angstrom": [[0.0, 5.329, 0.0], [-13.845, -2.664, 0.0], [1.286, 0.501, 43.286]], "species": ["Zr", "Zr", "Zr", "Zr", "Zr", "Ga", "Ga", "Ga", "Ga", "Ga", "Ga", "Ga", "Ga", "Ga", "Ga", "Zr", "Zr", "Zr", "Zr", "Zr", "C", "C", "C", "C", "C", "C", "C", "C", "C", "Si", "Si", "Si", "Si", "Si", "Si", "Si", "Si", "Si", "C", "C", "C", "C", "C", "C", "C", "C", "C", "Si", "Si", "Si", "Si", "Si", "Si", "Si", "Si", "Si", "C", "C", "C", "C", "C", "C", "C", "C", "C", "Si", "Si", "Si", "Si", "Si", "Si", "Si", "Si", "Si", "C", "C", "C", "C", "C", "C", "C", "C", "C", "Si", "Si", "Si", "Si", "Si", "Si", "Si", "Si", "Si", "C", "C", "C", "C", "C", "C", "C", "C", "C", "Si", "Si", "Si", "Si", "Si", "Si", "Si", "Si", "Si", "C", "C", "C", "C", "C", "C", "C", "C", "C", "Si", "Si", "Si", "Si", "Si", "Si", "Si", "Si", "Si", "C", "C", "C", "C", "C", "C", "C", "C", "C", "Si", "Si", "Si", "Si", "Si", "Si", "Si", "Si", "Si", "C", "C", "C", "C", "C", "C", "C", "C", "C", "Si", "Si", "Si", "Si", "Si", "Si", "Si", "Si", "Si", "C", "C", "C", "C", "C", "C", "C", "C", "C", "Si", "Si", "Si", "Si", "Si", "Si", "Si", "Si", "Si", "Zr", "Zr", "Zr", "Zr", "Zr", "Ga", "Ga", "Ga", "Ga", "Ga", "Ga", "Ga", "Ga", "Ga", "Ga", "Zr", "Zr", "Zr", "Zr", "Zr", "Zr", "Zr", "Zr", "Zr", "Zr", "Ga", "Ga", "Ga", "Ga", "Ga", "Ga", "Ga", "Ga", "Ga", "Ga", "Zr", "Zr", "Zr", "Zr", "Zr", "Zr", "Zr", "Zr", "Zr", "Zr", "Ga", "Ga", "Ga", "Ga", "Ga", "Ga", "Ga", "Ga", "Ga", "Ga", "Zr", "Zr", "Zr", "Zr", "Zr"], "cartesian_positions_angstrom": [[-13.565, 1.015, -15.426], [-10.806, -1.643, -15.368], [-8.034, 1.063, -15.399], [-5.264, 3.694, -15.392], [-2.496, 1.073, -15.396], [-13.572, -1.645, -14.758], [-2.493, 3.735, -14.729], [-5.266, 1.03, -14.729], [-8.033, -1.602, -14.712], [-10.802, 1.016, -14.672], [-1.087, -0.23, -13.195], [-3.914, 2.408, -13.179], [-9.46, 2.499, -13.133], [-6.604, -0.339, -13.171], [-12.188, -0.449, -13.141], [-12.255, 2.146, -12.289], [-6.705, 2.289, -12.294], [-3.75, -0.248, -12.228], [-1.193, 2.488, -12.201], [-9.318, -0.09, -12.095], [-3.049, 3.597, -10.45], [-7.721, 0.918, -10.436], [-10.785, 0.907, -10.453], [-13.823, 0.888, -10.43], [-1.571, 0.954, -10.416], [-9.217, -1.703, -10.401], [-4.655, 0.859, -10.39], [-6.154, 3.484, -10.342], [-12.322, -1.851, -10.338], [-9.241, 1.844, -9.817], [-1.519, 4.497, -9.827], [-3.114, 1.809, -9.817], [-7.651, -0.88, -9.786], [-10.826, -0.902, -9.792], [-13.815, -0.912, -9.765], [-4.659, 4.388, -9.741], [-6.156, 1.728, -9.698], [-12.317, 1.731, -9.681], [-9.24, 1.794, -7.895], [-1.536, 4.459, -7.899], [-7.688, -0.874, -7.872], [-3.092, 1.795, -7.892], [-10.774, -0.88, -7.878], [-13.851, -0.884, -7.865], [-4.612, 4.438, -7.855], [-6.163, 1.762, -7.828], [-12.308, 1.76, -7.821], [-9.232, 0.014, -7.262], [-1.549, 2.68, -7.264], [-3.071, 0.015, -7.261], [-7.704, 2.674, -7.247], [-10.765, 2.671, -7.241], [-0.012, 0.004, -7.238], [-4.616, 2.661, -7.231], [-6.157, -0.007, -7.221], [-12.311, -0.011, -7.222], [-12.308, -0.005, -5.332], [-9.232, 0.006, -5.353], [-10.769, 2.669, -5.344], [-6.153, -0.003, -5.332], [-7.696, 2.668, -5.346], [-3.077, 0.006, -5.354], [-4.617, 2.666, -5.338], [-0.003, 0.002, -5.342], [-1.542, 2.671, -5.355], [-0.006, 1.778, -4.722], [-10.767, -0.886, -4.721], [-12.309, 1.778, -4.723], [-7.696, -0.886, -4.722], [-9.232, 1.779, -4.724], [-4.613, 4.443, -4.721], [-6.156, 1.778, -4.721], [-1.542, 4.444, -4.725], [-3.076, 1.779, -4.725], [0.0, 1.776, -2.831], [-10.768, -0.888, -2.831], [-12.307, 1.776, -2.831], [-7.692, -0.888, -2.831], [-9.23, 1.776, -2.831], [-4.615, 4.441, -2.831], [-6.153, 1.776, -2.831], [-1.538, 4.441, -2.831], [-3.077, 1.776, -2.831], [-1.538, 0.888, -2.204], [-12.307, -1.776, -2.204], [0.0, 3.553, -2.204], [-9.23, -1.776, -2.204], [-10.768, 0.888, -2.204], [-6.153, 3.553, -2.204], [-7.692, 0.888, -2.204], [-3.077, 3.553, -2.204], [-4.615, 0.888, -2.204], [-1.538, 0.888, -0.317], [-12.307, -1.776, -0.317], [0.0, 3.553, -0.317], [-9.23, -1.776, -0.317], [-10.768, 0.888, -0.317], [-6.153, 3.553, -0.317], [-7.692, 0.888, -0.317], [-3.077, 3.553, -0.317], [-4.615, 0.888, -0.317], [-12.307, 0.0, 0.314], [-9.23, 0.0, 0.314], [-10.768, 2.664, 0.314], [-6.153, 0.0, 0.314], [-7.692, 2.664, 0.314], [-3.077, 0.0, 0.314], [-4.615, 2.664, 0.314], [0.0, 0.0, 0.314], [-1.538, 2.664, 0.314], [-12.307, 0.0, 2.206], [-9.23, 0.0, 2.206], [-10.768, 2.664, 2.206], [-6.153, 0.0, 2.206], [-7.692, 2.664, 2.206], [-3.077, 0.0, 2.206], [-4.615, 2.664, 2.206], [0.0, 0.0, 2.206], [-1.538, 2.664, 2.206], [-1.538, 0.888, 2.831], [-12.307, -1.776, 2.831], [0.0, 3.553, 2.831], [-9.23, -1.776, 2.831], [-10.768, 0.888, 2.831], [-6.153, 3.553, 2.831], [-7.692, 0.888, 2.831], [-3.077, 3.553, 2.831], [-4.615, 0.888, 2.831], [-1.54, 0.883, 4.727], [-12.314, -1.777, 4.728], [-0.001, 3.545, 4.725], [-9.229, -1.776, 4.724], [-10.772, 0.892, 4.724], [-6.155, 3.546, 4.722], [-7.696, 0.88, 4.722], [-3.076, 3.556, 4.723], [-4.62, 0.892, 4.724], [-0.008, 1.771, 5.362], [-10.772, -0.885, 5.34], [-12.316, 1.776, 5.35], [-7.686, -0.896, 5.353], [-9.229, 1.777, 5.343], [-4.622, 4.443, 5.335], [-6.168, 1.769, 5.349], [-1.53, 4.434, 5.351], [-3.076, 1.779, 5.337], [-4.621, 4.44, 7.218], [-3.083, 1.777, 7.222], [-10.774, -0.885, 7.22], [-9.231, 1.776, 7.232], [-12.322, 1.776, 7.245], [-6.182, 1.763, 7.253], [-1.524, 4.43, 7.254], [-7.678, -0.901, 7.261], [-0.018, 1.771, 7.28], [-10.775, 2.664, 7.838], [-3.073, -0.009, 7.818], [-4.636, 2.657, 7.819], [-9.228, -0.006, 7.844], [-12.307, -0.002, 7.872], [-6.139, -0.007, 7.896], [-7.715, 2.66, 7.908], [-1.567, 2.662, 7.905], [-13.844, 2.664, 7.916], [-10.782, 2.654, 9.694], [-3.065, -0.037, 9.668], [-4.661, 2.631, 9.674], [-9.218, -0.024, 9.712], [-12.31, -0.013, 9.764], [-6.112, -0.01, 9.851], [-7.743, 2.662, 9.876], [-1.6, 2.655, 9.863], [-13.84, -2.656, 9.884], [-10.742, -0.948, 10.401], [-3.211, 1.662, 10.366], [-4.511, 4.337, 10.391], [-9.342, 1.704, 10.416], [-6.16, 1.812, 10.414], [-12.246, 1.754, 10.42], [-7.695, -0.83, 10.436], [-1.579, 4.475, 10.43], [-0.008, 1.841, 10.458], [-7.995, 2.752, 12.533], [-5.457, 0.205, 12.565], [-2.475, 2.918, 12.554], [-10.976, 0.429, 12.711], [-13.66, -2.568, 12.562], [-10.836, 3.091, 13.094], [-5.288, 2.881, 13.153], [-2.598, 0.245, 13.148], [-8.185, 0.114, 13.147], [-13.658, 0.12, 13.177], [-9.466, 1.604, 14.826], [-3.954, 1.573, 14.809], [-6.743, -1.168, 14.807], [-12.283, -1.137, 14.834], [-1.201, 4.192, 14.823], [-6.714, 1.496, 15.465], [-3.967, 4.246, 15.464], [-9.504, -1.078, 15.477], [-12.248, 1.533, 15.468], [-1.2, 1.524, 15.469], [-1.203, 4.202, 17.626], [-12.272, -1.128, 17.632], [-6.737, -1.119, 17.62], [-3.971, 1.542, 17.618], [-9.51, 1.542, 17.618], [-1.201, 1.54, 18.308], [-12.277, 1.538, 18.312], [-6.743, 1.545, 18.305], [-3.97, 4.204, 18.302], [-9.505, -1.124, 18.311], [-13.663, 0.208, 19.933], [-10.893, 2.872, 19.935], [-5.358, 2.873, 19.933], [-2.587, 0.207, 19.931], [-8.124, 0.21, 19.934], [-2.588, 2.871, 20.61], [-13.666, -2.456, 20.611], [-8.123, 2.874, 20.621], [-5.355, 0.208, 20.608], [-10.891, 0.206, 20.614], [-13.665, 0.207, 22.765], [-10.892, 2.866, 22.766], [-5.361, 2.87, 22.769], [-2.587, 0.206, 22.76], [-8.124, 0.2, 22.765], [-2.591, 2.869, 23.44], [-13.663, -2.458, 23.434], [-8.128, 2.864, 23.449], [-5.359, 0.205, 23.441], [-10.892, 0.201, 23.442], [-1.21, 1.535, 25.06], [-12.274, 1.538, 25.056], [-6.744, 1.535, 25.071], [-3.971, 4.204, 25.065], [-9.513, -1.133, 25.072], [-1.198, 4.201, 25.748], [-12.282, -1.129, 25.744], [-6.744, -1.128, 25.761], [-3.976, 1.54, 25.751], [-9.509, 1.531, 25.781]]}}, {"contact_face": "(001)", "contact_strains_percent": [-2.7, -6.4], "area_angstrom2": 41.0, "formula": "C44Ga18Si40Zr21", "electron_barrier_eV": 0.72, "hole_barrier_eV": 2.19, "interface_energy_J_per_m2": 1.7, "rough_electron_barrier_at_the_opposite_face_eV": 1.72, "k_mesh": [6, 4, 1], "largest_force_eV_per_angstrom": 0.114, "relaxation_settled": true, "thickest_mixed_layer_angstrom": 0.0, "contact_atoms": 39, "contact_atoms_over_3.6_angstrom_from_the_semiconductors": 27, "structure_from_the_learned_potential": {"lattice_angstrom": [[0.0, 5.329, 0.0], [-7.692, -2.664, 0.0], [3.85, 4.059, 38.453]], "species": ["Zr", "Zr", "Zr", "Ga", "Ga", "Ga", "Ga", "Ga", "Ga", "Zr", "Zr", "Zr", "C", "C", "C", "C", "C", "Si", "Si", "Si", "Si", "Si", "C", "C", "C", "C", "C", "Si", "Si", "Si", "Si", "Si", "C", "C", "C", "C", "C", "Si", "Si", "Si", "Si", "Si", "C", "C", "C", "C", "C", "Si", "Si", "Si", "Si", "Si", "C", "C", "C", "C", "C", "Si", "Si", "Si", "Si", "Si", "C", "C", "C", "C", "C", "Si", "Si", "Si", "Si", "Si", "C", "C", "C", "C", "C", "Si", "Si", "Si", "Si", "Si", "C", "C", "C", "Si", "C", "C", "Si", "Si", "Si", "Si", "C", "C", "C", "C", "Zr", "Zr", "Zr", "Zr", "Zr", "Zr", "Ga", "Ga", "Ga", "Ga", "Ga", "Ga", "Zr", "Zr", "Zr", "Zr", "Zr", "Zr", "Ga", "Ga", "Ga", "Ga", "Ga", "Ga", "Zr", "Zr", "Zr"], "cartesian_positions_angstrom": [[-5.917, 1.005, -15.711], [-3.349, 3.729, -15.722], [-0.772, 1.054, -15.708], [-3.354, 1.088, -14.936], [-0.797, 3.72, -14.894], [-5.885, -1.686, -14.816], [-2.101, -0.225, -13.352], [-7.134, -0.198, -13.319], [-4.656, 2.164, -13.173], [-4.612, -0.564, -12.282], [-1.933, 2.517, -12.222], [-7.346, 2.544, -12.188], [-1.488, 0.955, -10.448], [-0.055, 3.624, -10.443], [-3.11, 3.535, -10.424], [-6.124, -1.789, -10.422], [-4.615, 0.769, -10.335], [-1.58, 4.5, -9.813], [-7.659, -0.825, -9.814], [-6.117, 1.726, -9.785], [-3.115, 1.726, -9.784], [-4.615, -0.967, -9.656], [-7.683, -0.87, -7.893], [-1.55, 4.459, -7.892], [-6.158, 1.771, -7.876], [-3.074, 1.771, -7.875], [-4.616, -0.912, -7.8], [-0.006, 0.012, -7.266], [-1.536, 2.676, -7.264], [-6.162, 0.0, -7.228], [-3.071, 0.0, -7.226], [-4.616, 2.64, -7.22], [-6.158, 0.001, -5.337], [-3.076, 0.001, -5.336], [-4.616, 2.655, -5.333], [-0.001, 0.003, -5.358], [-1.54, 2.668, -5.357], [-0.004, 1.776, -4.725], [-4.616, -0.89, -4.72], [-6.158, 1.776, -4.72], [-1.536, 4.441, -4.725], [-3.073, 1.776, -4.719], [0.0, 1.776, -2.831], [-4.615, -0.888, -2.831], [-6.153, 1.776, -2.831], [-1.538, 4.441, -2.831], [-3.077, 1.776, -2.831], [-1.538, 0.888, -2.204], [-6.153, -1.776, -2.204], [0.0, 3.553, -2.204], [-3.077, 3.553, -2.204], [-4.615, 0.888, -2.204], [-1.538, 0.888, -0.317], [-6.153, -1.776, -0.317], [0.0, 3.553, -0.317], [-3.077, 3.553, -0.317], [-4.615, 0.888, -0.317], [-6.153, 0.0, 0.314], [-3.077, 0.0, 0.314], [-4.615, 2.664, 0.314], [0.0, 0.0, 0.314], [-1.538, 2.664, 0.314], [-6.153, 0.0, 2.206], [-3.077, 0.0, 2.206], [-4.615, 2.664, 2.206], [0.0, 0.0, 2.206], [-1.538, 2.664, 2.206], [-1.538, 0.888, 2.831], [-6.153, -1.776, 2.831], [0.0, 3.553, 2.831], [-3.077, 3.553, 2.831], [-4.615, 0.888, 2.831], [-1.517, 0.873, 4.761], [-6.176, -1.77, 4.719], [-0.021, 3.537, 4.762], [-3.054, 3.559, 4.719], [-4.614, 0.907, 4.686], [-0.004, 1.773, 5.43], [-4.614, -0.878, 5.25], [-6.166, 1.776, 5.313], [-1.536, 4.438, 5.429], [-3.063, 1.776, 5.312], [-4.615, -0.881, 7.066], [-3.068, 1.755, 7.169], [-6.16, 1.756, 7.169], [-4.612, 2.688, 7.661], [-1.547, 4.438, 7.455], [0.009, 1.774, 7.454], [-3.186, 0.01, 7.811], [-6.046, 0.009, 7.808], [-1.659, 2.615, 8.054], [-7.571, 2.616, 8.055], [-5.31, -0.081, 9.673], [-3.93, -0.078, 9.675], [-1.975, 2.537, 9.927], [-7.256, 2.537, 9.93], [-4.656, 2.565, 10.243], [-1.865, -0.421, 10.186], [-7.373, -0.415, 10.194], [-4.626, -0.173, 12.019], [-2.067, 2.406, 12.18], [-7.186, 2.417, 12.196], [-4.618, 2.47, 12.976], [-2.08, -0.255, 12.988], [-7.174, -0.24, 12.992], [-0.787, 3.748, 14.599], [-5.904, -1.564, 14.607], [-3.357, 1.092, 14.593], [-0.784, 1.087, 15.41], [-5.918, 1.102, 15.42], [-3.342, 3.756, 15.427], [-3.348, 1.092, 17.448], [-0.781, 3.762, 17.45], [-5.91, -1.564, 17.453], [-3.342, 3.758, 18.28], [-0.785, 1.098, 18.276], [-5.909, 1.101, 18.276], [-2.065, -0.236, 19.88], [-7.195, -0.23, 19.872], [-4.623, 2.43, 19.88], [-4.63, -0.231, 20.71], [-2.063, 2.426, 20.735], [-7.192, 2.435, 20.7]]}, "structure_relaxed_in_r2scan": {"lattice_angstrom": [[0.0, 5.329, 0.0], [-7.692, -2.664, 0.0], [3.873, 4.048, 38.393]], "species": ["Zr", "Zr", "Zr", "Ga", "Ga", "Ga", "Ga", "Ga", "Ga", "Zr", "Zr", "Zr", "C", "C", "C", "C", "C", "Si", "Si", "Si", "Si", "Si", "C", "C", "C", "C", "C", "Si", "Si", "Si", "Si", "Si", "C", "C", "C", "C", "C", "Si", "Si", "Si", "Si", "Si", "C", "C", "C", "C", "C", "Si", "Si", "Si", "Si", "Si", "C", "C", "C", "C", "C", "Si", "Si", "Si", "Si", "Si", "C", "C", "C", "C", "C", "Si", "Si", "Si", "Si", "Si", "C", "C", "C", "C", "C", "Si", "Si", "Si", "Si", "Si", "C", "C", "C", "Si", "C", "C", "Si", "Si", "Si", "Si", "C", "C", "C", "C", "Zr", "Zr", "Zr", "Zr", "Zr", "Zr", "Ga", "Ga", "Ga", "Ga", "Ga", "Ga", "Zr", "Zr", "Zr", "Zr", "Zr", "Zr", "Ga", "Ga", "Ga", "Ga", "Ga", "Ga", "Zr", "Zr", "Zr"], "cartesian_positions_angstrom": [[-5.942, 1.015, -15.677], [-3.366, 3.676, -15.678], [-0.816, 1.056, -15.668], [-3.388, 1.024, -14.921], [-0.81, 3.72, -14.876], [-5.928, -1.661, -14.852], [-2.119, -0.248, -13.344], [-7.159, -0.206, -13.314], [-4.695, 2.194, -13.272], [-4.634, -0.547, -12.286], [-2.021, 2.458, -12.256], [-7.329, 2.52, -12.179], [-1.492, 0.944, -10.446], [-0.031, 3.618, -10.43], [-3.105, 3.538, -10.432], [-6.12, -1.778, -10.429], [-4.603, 0.788, -10.33], [-1.566, 4.485, -9.817], [-7.665, -0.832, -9.816], [-6.1, 1.74, -9.776], [-3.108, 1.736, -9.771], [-4.607, -0.949, -9.665], [-7.678, -0.871, -7.894], [-1.546, 4.459, -7.895], [-6.151, 1.776, -7.872], [-3.068, 1.774, -7.869], [-4.611, -0.91, -7.809], [-0.003, 0.012, -7.267], [-1.529, 2.678, -7.265], [-6.157, 0.001, -7.234], [-3.066, 0.0, -7.231], [-4.609, 2.648, -7.221], [-6.152, 0.002, -5.339], [-3.073, 0.002, -5.337], [-4.613, 2.656, -5.332], [0.002, 0.005, -5.356], [-1.536, 2.669, -5.356], [-0.001, 1.778, -4.727], [-4.613, -0.889, -4.722], [-6.156, 1.777, -4.721], [-1.534, 4.442, -4.726], [-3.071, 1.777, -4.721], [0.0, 1.776, -2.831], [-4.615, -0.888, -2.831], [-6.153, 1.776, -2.831], [-1.538, 4.441, -2.831], [-3.077, 1.776, -2.831], [-1.538, 0.888, -2.204], [-6.153, -1.776, -2.204], [0.0, 3.553, -2.204], [-3.077, 3.553, -2.204], [-4.615, 0.888, -2.204], [-1.538, 0.888, -0.317], [-6.153, -1.776, -0.317], [0.0, 3.553, -0.317], [-3.077, 3.553, -0.317], [-4.615, 0.888, -0.317], [-6.153, 0.0, 0.314], [-3.077, 0.0, 0.314], [-4.615, 2.664, 0.314], [0.0, 0.0, 0.314], [-1.538, 2.664, 0.314], [-6.153, 0.0, 2.206], [-3.077, 0.0, 2.206], [-4.615, 2.664, 2.206], [0.0, 0.0, 2.206], [-1.538, 2.664, 2.206], [-1.538, 0.888, 2.831], [-6.153, -1.776, 2.831], [0.0, 3.553, 2.831], [-3.077, 3.553, 2.831], [-4.615, 0.888, 2.831], [-1.52, 0.88, 4.754], [-6.172, -1.767, 4.72], [-0.02, 3.545, 4.754], [-3.058, 3.56, 4.72], [-4.616, 0.906, 4.686], [-0.001, 1.782, 5.42], [-4.615, -0.876, 5.265], [-6.164, 1.779, 5.315], [-1.538, 4.446, 5.419], [-3.067, 1.777, 5.315], [-4.615, -0.868, 7.085], [-3.074, 1.77, 7.166], [-6.158, 1.773, 7.166], [-4.613, 2.696, 7.731], [-1.551, 4.455, 7.44], [0.012, 1.792, 7.444], [-3.184, 0.038, 7.809], [-6.044, 0.04, 7.808], [-1.663, 2.626, 8.042], [-7.572, 2.625, 8.046], [-5.299, -0.032, 9.724], [-3.938, -0.043, 9.727], [-1.957, 2.538, 9.916], [-7.279, 2.541, 9.924], [-4.672, 2.676, 10.291], [-1.831, -0.53, 10.202], [-7.409, -0.52, 10.19], [-4.632, -0.165, 12.078], [-2.071, 2.367, 12.218], [-7.184, 2.387, 12.24], [-4.611, 2.452, 13.036], [-2.075, -0.288, 13.019], [-7.19, -0.272, 13.01], [-0.795, 3.712, 14.624], [-5.907, -1.57, 14.625], [-3.355, 1.058, 14.63], [-0.78, 1.053, 15.422], [-5.92, 1.089, 15.434], [-3.349, 3.726, 15.442], [-3.348, 1.062, 17.458], [-0.783, 3.733, 17.478], [-5.908, -1.578, 17.466], [-3.348, 3.729, 18.274], [-0.783, 1.073, 18.27], [-5.909, 1.084, 18.27], [-2.069, -0.257, 19.869], [-7.194, -0.256, 19.87], [-4.628, 2.41, 19.887], [-4.63, -0.253, 20.68], [-2.065, 2.407, 20.68], [-7.196, 2.404, 20.659]]}}], "notes_on_the_results": {"notes": ["the search could add or remove atoms at the chemical potentials given, as if from a reservoir, and the interface energy includes what that gained; had the two crystals been their only source, with pure elements left over, the same cells would give 2.13 J/m², or less if those elements reacted in turn"]}, "run_times": ["structure search with the learned potential PET-MAD, 2 runs (123 to 242 atoms): 538 to 988 s each on 16 vCPUs (AMD EPYC, Intel Xeon).", "r²SCAN relaxation in our DFT code, 2 runs (123 to 242 atoms): 105 to 411 s each on 16 vCPUs (AMD EPYC).", "r²SCAN single point in our DFT code (242 atoms): 1,204 s on 16 vCPUs (AMD EPYC).", "r²SCAN single point in our DFT code (123 atoms): 142 s on 16 vCPUs (Intel Xeon)."]}